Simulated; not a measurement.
{"formula": "Au", "space_group": "Fm-3m", "property": "relaxed structure and ground state", "method": {"name": "r²SCAN", "program": "VASP 6.6.1", "in_general": "The crystal is relaxed with density functional theory in VASP, a plane-wave PAW code, using r²SCAN, a meta-GGA functional, with spin. DFT starts from a learned potential's guess (PET-MAD or PET-OMat) where that lies near the starting structure, and from the starting structure too where the guess goes far. A few collinear magnetic orders are tried wherever a moment survives, and the relaxation keeps the starting symmetry unless such an order lowers it. All this is at 0 K, for perfectly ordered crystals, without zero-point energy, spin–orbit coupling, a Hubbard U or long-range dispersion forces. VASP gives the energies, forces and stresses, and our own optimiser moves the atoms and the cell, with the stress corrected for the finite cutoff."}, "values": {"volume_Å3_per_atom": 17.55, "density_g_per_cm3": 18.64, "formation_energy_eV_per_atom": 0.0, "cohesive_energy_eV_per_atom": 3.39, "band_gap_eV": 0.0, "magnetic_order": "none"}, "structure": {"cell": {"a": 4.125}, "sites": [["Au", "4a", 0, 0, 0]], "relaxed_in": "r²SCAN", "starting_structure": "a measured one from the Crystallography Open Database", "before_relaxation": {"space_group": "Fm-3m", "cell": {"a": 4.072}, "sites": [["Au", "4a", 0, 0, 0]]}}, "measured": ["Measured at 293 K: a = 4.072 Å (Suh et al., Journal of Materials Science, 1988; COD 9013035). The relaxed volume is 4.0% larger."], "notes_on_the_results": {"notes": ["Relaxed Au: space group Fm-3m, 1 atom in the primitive cell, 17.55 Å³ per atom, 18.64 g/cm³", "Neighbours: Au has 12 Au at 2.92 Å [cuboctahedron].", "Formation energy: 0.000 eV per atom, from fcc Au (space group Fm-3m).", "Magnetism: no moments. No lower state came from starting with parallel spins.", "Band gap (r²SCAN): none, so it is a metal. The density of states at the Fermi level, averaged over about 0.1 eV, is 0.27 per eV per atom."]}, "run_times": {"this_calculation": ["VASP, r²SCAN single point, 3 runs (1 atom, light settings): from 10 s (13×13×13 k-mesh) to 17 s (13×13×13 k-mesh, spin-polarised) on 4 vCPUs, summing to 40 s.", "The learned potential PET-OMat, finite-difference Hessian to precondition DFT's relaxation, 2 runs (1 atom): 9 s each on 4 vCPUs (AMD EPYC).", "VASP, r²SCAN relaxation, 2 runs (1 atom, 2 steps): 33 s (14×14×14 k-mesh) and 44 s (18×18×18 k-mesh) on 4 vCPUs (Intel Xeon).", "VASP, r²SCAN single point with band energies (1 atom, 14×14×14 k-mesh, bands at 199 k-points): 24 s on 4 vCPUs (Intel Xeon).", "Together these used 11 vCPU-minutes."]}}